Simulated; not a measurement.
{"formula": "Mn4Co8Ga3Ge", "space_group": "R-3m", "property": "orbital make-up of the electronic states", "method": {"name": "r²SCAN, with Löwdin's projections of the states", "program": "our DFT code", "known_error": "In our tests on 61 crystals, our DFT code and VASP agreed within 0.05 eV on a centre and 1 point on a share nine times in ten, but another choice of orbitals often changes a share by 10 to 60% of itself, and typically moves a centre by 0.1 eV, or by 0.3 for an early metal's d and 0.7 for a metal's p."}, "notes": ["Our DFT code projects the states on free atoms' orbitals, made orthogonal by Löwdin's method, and our own script averages over energy, so counts and shares are approximate.", "A shell's centre is the mean energy of the middle 80% of its filled states, over all its element's atoms, and its marks are the means around their 10% and 90% points. Its count includes its share of the bonds, so a formally empty shell has one too.", "Energies are from the Fermi level, and states are counted down to −12 eV, or −17 for Ga 4s, Ga 4p, Ge 4s and Ge 4p. A shell may have gaps between its marks, so its centre is a mean and needn't be a level. Weight in a distant band can pull a mark far out, and the centre too.", "Densities of states are of both spins, and are converged to about 5%, except beside narrow peaks and in dips. Those at the Fermi level are averaged over about 0.1 eV, so beside a steep edge they take in its tail.", "The rest of the states lies in shells that aren't named, such as most elements' outer s, or in no orbital, as between the atoms. Most metals' empty p shells aren't projected on, so their neighbours' counts and shares take in part of that weight.", "The remaining notes are on the crystal's structure and ground state.", "r²SCAN puts the magnetic metals Cr, Fe and Co too low in energy beside many of their compounds, so one that has been made can seem unstable, most of all where that element is among its competing phases.", "r²SCAN can give a metal moments that are too large, or that the real one lacks, and can choose the wrong order."], "caution": "The crystal's structure or ground state is in some doubt; see the notes after the results.", "values": {"filled_shells": {"Mn 3d": {"electrons_per_atom": 5.7, "centre_eV": -2.2, "lower_mark_eV": -4.3, "upper_mark_eV": -0.7}, "Co 3d": {"electrons_per_atom": 8.0, "centre_eV": -1.69, "lower_mark_eV": -3.7, "upper_mark_eV": -0.5}, "Ga 4s": {"electrons_per_atom": 1.2, "centre_eV": -7.52, "lower_mark_eV": -9.2, "upper_mark_eV": -3.4}, "Ga 4p": {"electrons_per_atom": 2.7, "centre_eV": -3.71, "lower_mark_eV": -6.3, "upper_mark_eV": -1.2}, "Ge 4s": {"electrons_per_atom": 1.4, "centre_eV": -9.92, "lower_mark_eV": -11.3, "upper_mark_eV": -5.1}, "Ge 4p": {"electrons_per_atom": 3.2, "centre_eV": -4.51, "lower_mark_eV": -6.4, "upper_mark_eV": -1.7}}, "states_at_the_fermi_level_per_eV_per_atom": 0.53, "mean_states_per_eV_per_atom_in_ranges_from_the_fermi_level": {"−1.5 to 0 eV": 1.86, "−0.3 to 0 eV": 0.78, "0 to 0.3 eV": 0.41, "0 to 1.5 eV": 0.24}, "shares_at_the_fermi_level_percent": {"Co 3d": 60, "Mn 3d": 26, "Ga 4p": 5, "Ge 4p": 2, "Ga 4s": 1, "the rest": 5}, "states_at_the_fermi_level_per_eV_per_atom_of_its_element": {"Mn 3d": 0.56, "Co 3d": 0.64, "Ga 4s": 0.017, "Ga 4p": 0.15, "Ge 4s": 0.016, "Ge 4p": 0.15}}, "structure": {"cell": {"a": 4.015, "c": 39.336}, "sites": [["Mn", "6c", 0, 0, 0.1244], ["Mn", "6c", 0, 0, 0.3751], ["Co", "6c", 0, 0, 0.0625], ["Co", "6c", 0, 0, 0.1869], ["Co", "6c", 0, 0, 0.3125], ["Co", "6c", 0, 0, 0.4381], ["Ga", "3a", 0, 0, 0], ["Ga", "6c", 0, 0, 0.25], ["Ge", "3b", 0, 0, 0.5]], "relaxed_in": "r²SCAN", "starting_structure": "a calculated one from the Materials Project"}, "ground_state": {"method": "r²SCAN", "program": "our DFT code", "energy_above_hull_meV_per_atom": 1, "magnetic_order": "ferromagnetic", "kind_of_order_is_decided_in_this_method": false}, "notes_on_the_results": {"notes": ["Within 1.5 eV of the Fermi level the density of states, per eV and atom and averaged over about 0.1 eV, is highest (3.18) at −1.10 eV. It stays above half of that from −1.73 to −0.68 eV, which reaches beyond those 1.5 eV. Within 1.5 eV of the Fermi level it is lowest (0.16) at +1.35 eV.", "The remaining notes are on the crystal's structure and ground state.", "The magnetic order is undecided, since the lowest states are too close to rank with confidence."]}, "run_times": {"this_property": ["Our DFT code, r²SCAN single point with density of states (16 atoms, 10×10×10 k-mesh, 19×19×19 k-mesh for the density of states, spin-polarised): 3.7 min on 16 vCPUs (AMD EPYC)."]}}